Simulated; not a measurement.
{"material": "NbIr on AlGaN₂(000-1)", "family": "contacts to nitride semiconductors", "design": {"semiconductor": "AlGaN2", "face": "(000-1)", "contact": "NbIr"}, "name": "NbIr on AlGaN₂(000-1)", "semiconductor": "AlGaN2", "semiconductor_face": "(000-1)", "contact": "NbIr", "contact_structure": "relaxed from COD 2310164", "contact_space_group": "P4/mmm", "spin": "none, so any magnetic order is left out", "terminating_element": null, "segregated_element": null, "method": "Periodic cells of alternating semiconductor and contact, each with two interfaces and its own orientation of the contact, which takes the strain. The learned potential PET-MAD chose each cell's endings and arrangement. Our DFT code then relaxed all but the semiconductor's middle in r²SCAN (PAW, 480 eV). A barrier joins r²SCAN's Fermi level to the bulk's HSE06 band edges through the electrostatic potential in that middle, with spin–orbit coupling in the valence edge. It is the named face's, and the interface energy is the mean of that face's and the opposite one's. The interface energy is against the bulk semiconductor and the strained contact, whose strain energy is the learned potential's, at the chemical potentials given, which are in the middle of any range that is left free, and against the pure element for any added atoms. That with no reservoir has each cell at the potentials that favour it least, of those that the two crystals allow with the difference between the two mixed elements held as given. A relaxation has settled once its forces are under 0.12 eV/Å and the next step promises under 0.03 eV, or once they are under 0.35 eV/Å and two steps have gained under 0.03 eV.", "check_against_measurements": {"summary": "This method failed its comparison with measurements on such contacts. Against published electron barriers of 13 contacts on GaN and AlN, it was 1.16 eV off (root mean square), though studies of n-type and p-type layers differ by more than that among themselves. Within one study, the difference between two contacts was 1.00 eV off, which is worse than the 0.42 eV of predicting none. AlGaN₂, BN, most compounds and interface energies are unchecked. That comparison came before the search was made to favour stoichiometric faces, and a rerun of most of its cases was still worse than predicting none. The calculated gaps of GaN and AlN are 3.15 and 5.61 eV, against a measured 3.43 (Liu et al., MRS Proceedings) and 6.02 (Physical Review B 82, 075208, 2010). So these values are this method's, and aren't known to be a real contact's.", "properties": {}}, "notes": ["across this face the ordered alloy is a stack of pure planes, and each face is tried with only three of its four endings, so which parent compound's layer the contact meets, and a surplus of up to a plane, needn't be a preference", "on this polar face the barrier is rough, as the potential's slope in the semiconductor's middle is followed in a straight line to the face", "every interface is clean and at 0 K; the search lets the outer 3 to 4 Å of each crystal mix, which for a reactive metal can take up most or all of the contact, as that may be only 11 Å thick", "the search is short and can miss the lowest arrangement, and the barriers have no image lowering or band bending", "the k-mesh is shifted to leave out the zone's centre, so states at a band's very edge aren't sampled; a negative barrier means that the Fermi level lies in the band, and its size is rough", "VASP supplied the band edges' small steps from the k-mesh to the true extrema, and the spin–orbit shift", "the two mixed elements' chemical potentials differ as the energies of formation of AlN and GaN do, or as nearly as the contact allows", "in choosing the cells, any more or less N than a stoichiometric face has was priced at whichever end of the semiconductor's range of chemical potentials favours it least", "AlGaN₂ is an ordered crystal, which stands for the alloy with equal parts", "the search could add or remove outer atoms, so the element that meets the contact needn't be the one that usually ends this face"], "caution": "Some of these results are doubtful; see the notes after them.", "electron_barrier_eV": 1.43, "hole_barrier_eV": 2.76, "hse06_band_gap_eV": 4.18, "interface_energy_J_per_m2": 0.48, "interface_energy_with_no_reservoir_J_per_m2": 1.56, "values_are": "means over the cells", "cells_without_a_result": 0, "barrier_standard_error_eV": 0.16, "barrier_standard_error_is": "from these cells' scatter", "chemical_potentials_against_the_elements_eV": {"Al": -2.6, "Ga": -0.65, "N": -0.65, "Nb": -0.59, "Ir": -0.59}, "cells": [{"contact_face": "(100)", "contact_strains_percent": [-4.8, -5.2], "area_angstrom2": 60.0, "formula": "Al28Ga28Ir24N63Nb31", "electron_barrier_eV": 1.34, "hole_barrier_eV": 2.84, "interface_energy_J_per_m2": 0.14, "rough_electron_barrier_at_the_opposite_face_eV": 1.59, "k_mesh": [6, 2, 1], "largest_force_eV_per_angstrom": 0.092, "relaxation_settled": true, "thickest_mixed_layer_angstrom": 0.0, "contact_atoms": 55, "contact_atoms_over_3.6_angstrom_from_the_semiconductors": 35, "structure_from_the_learned_potential": {"lattice_angstrom": [[4.718, 2.724, 0.0], [-7.864, 8.172, 0.0], [-1.795, -1.045, 36.203]], "species": ["Nb", "Nb", "Nb", "Nb", "Nb", "Nb", "Ir", "Ir", "Ir", "Ir", "Ir", "Ir", "Nb", "Nb", "Nb", "Nb", "Nb", "Nb", "Nb", "N", "N", "N", "N", "N", "N", "N", "Ga", "Ga", "Ga", "Ga", "Ga", "Ga", "Ga", "N", "N", "N", "N", "N", "N", "N", "Al", "Al", "Al", "Al", "Al", "Al", "Al", "N", "N", "N", "N", "N", "N", "N", "Ga", "Ga", "Ga", "Ga", "Ga", "Ga", "Ga", "N", "N", "N", "N", "N", "N", "N", "Al", "Al", "Al", "Al", "Al", "Al", "Al", "N", "N", "N", "N", "N", "N", "N", "Ga", "Ga", "Ga", "Ga", "Ga", "Ga", "Ga", "N", "N", "N", "N", "N", "N", "N", "Al", "Al", "Al", "Al", "Al", "Al", "Al", "N", "N", "N", "N", "N", "N", "N", "Ga", "Ga", "Ga", "Ga", "Ga", "Ga", "Ga", "N", "N", "N", "N", "N", "N", "N", "Al", "Al", "Al", "Al", "Al", "Al", "Al", "N", "N", "N", "N", "N", "N", "N", "Nb", "Nb", "Nb", "Nb", "Nb", "Nb", "Ir", "Ir", "Ir", "Ir", "Ir", "Ir", "Nb", "Nb", "Nb", "Nb", "Nb", "Nb", "Ir", "Ir", "Ir", "Ir", "Ir", "Ir", "Nb", "Nb", "Nb", "Nb", "Nb", "Nb", "Ir", "Ir", "Ir", "Ir", "Ir", "Ir"], "cartesian_positions_angstrom": [[-2.33, 5.938, -14.437], [0.027, 7.304, -14.433], [-0.487, 2.755, -14.424], [1.877, 4.112, -14.429], [-6.526, 7.772, -14.427], [-4.165, 9.126, -14.422], [-2.585, 3.671, -13.023], [-4.422, 6.856, -13.016], [-0.239, 5.027, -13.008], [-2.071, 8.202, -13.004], [3.976, 3.198, -12.97], [1.594, 1.874, -12.966], [0.103, 7.316, -11.174], [1.61, 4.626, -11.048], [-6.194, 7.247, -11.034], [3.181, 1.894, -10.816], [0.088, 1.802, -10.806], [-1.51, 4.579, -10.744], [-3.079, 7.295, -10.743], [-1.48, 6.407, -9.907], [-3.166, 3.581, -9.902], [0.033, 3.635, -9.89], [-4.771, 6.36, -9.898], [-3.133, 9.101, -9.886], [-6.323, 9.046, -9.854], [3.098, 3.613, -9.856], [-3.152, 3.627, -7.953], [-4.724, 6.349, -7.949], [3.136, 3.634, -7.896], [-6.291, 9.068, -7.894], [0.01, 3.63, -7.903], [-1.554, 6.364, -7.91], [-3.142, 9.086, -7.9], [-3.14, 5.449, -7.309], [-1.575, 2.73, -7.287], [-4.713, 8.164, -7.284], [0.006, 5.447, -7.281], [-1.57, 8.175, -7.28], [4.712, 2.723, -7.269], [1.57, 2.717, -7.269], [-4.715, 8.166, -5.375], [-3.144, 5.447, -5.39], [-1.569, 8.172, -5.371], [-1.575, 2.728, -5.376], [0.003, 5.449, -5.372], [-0.001, -0.002, -5.364], [1.573, 2.722, -5.364], [-6.289, 9.076, -4.817], [-4.714, 6.352, -4.82], [-3.145, 9.076, -4.818], [-3.146, 3.634, -4.821], [-1.574, 6.354, -4.824], [3.144, 3.634, -4.818], [-0.001, 3.632, -4.818], [-6.291, 9.08, -2.846], [-4.718, 6.356, -2.846], [-3.145, 9.08, -2.846], [-3.145, 3.632, -2.846], [-1.573, 6.356, -2.846], [3.145, 3.632, -2.846], [0.0, 3.632, -2.846], [-4.718, 8.172, -2.178], [-3.145, 5.448, -2.178], [-1.573, 8.172, -2.178], [-1.573, 2.724, -2.178], [0.0, 5.448, -2.178], [0.0, 0.0, -2.178], [1.573, 2.724, -2.178], [-4.718, 8.172, -0.286], [-3.145, 5.448, -0.286], [-1.573, 8.172, -0.286], [-1.573, 2.724, -0.286], [0.0, 5.448, -0.286], [0.0, 0.0, -0.286], [1.573, 2.724, -0.286], [-6.291, 9.08, 0.286], [-4.718, 6.356, 0.286], [-3.145, 9.08, 0.286], [-3.145, 3.632, 0.286], [-1.573, 6.356, 0.286], [3.145, 3.632, 0.286], [0.0, 3.632, 0.286], [-6.291, 9.08, 2.252], [-4.718, 6.356, 2.252], [-3.145, 9.08, 2.252], [-3.145, 3.632, 2.252], [-1.573, 6.356, 2.252], [3.145, 3.632, 2.252], [0.0, 3.632, 2.252], [-4.718, 8.172, 2.919], [-3.145, 5.448, 2.919], [-1.573, 8.172, 2.919], [-1.573, 2.724, 2.919], [0.0, 5.448, 2.919], [0.0, 0.0, 2.919], [1.573, 2.724, 2.919], [-4.717, 8.175, 4.803], [-3.142, 5.449, 4.802], [-1.572, 8.174, 4.798], [-1.569, 2.723, 4.803], [0.002, 5.446, 4.798], [-0.0, 0.001, 4.804], [1.574, 2.723, 4.804], [-6.292, 9.078, 5.402], [-4.72, 6.357, 5.386], [-3.145, 9.082, 5.4], [-3.145, 3.629, 5.385], [-1.566, 6.36, 5.388], [3.143, 3.632, 5.402], [0.003, 3.631, 5.4], [-3.15, 3.63, 7.325], [-4.723, 6.355, 7.326], [-1.553, 6.369, 7.331], [3.136, 3.634, 7.35], [-6.294, 9.072, 7.35], [0.004, 3.631, 7.349], [-3.146, 9.086, 7.35], [-3.132, 5.457, 7.972], [-1.58, 2.735, 8.028], [-4.714, 8.162, 8.029], [0.005, 5.445, 8.044], [-1.574, 8.18, 8.044], [4.704, 2.732, 8.05], [1.572, 2.71, 8.049], [-3.11, 5.468, 9.816], [-1.611, 2.791, 9.89], [-4.681, 8.106, 9.891], [-0.034, 0.04, 9.921], [1.589, 2.677, 9.921], [0.034, 5.455, 9.927], [-1.552, 8.199, 9.927], [-1.551, 6.37, 10.497], [0.012, 3.613, 10.518], [-3.158, 9.102, 10.518], [3.093, 3.684, 10.529], [-6.273, 9.011, 10.529], [-4.676, 6.296, 10.533], [-3.176, 3.699, 10.534], [-4.105, 4.903, 12.358], [2.518, 4.332, 12.5], [-6.007, 8.2, 12.503], [-3.534, 9.332, 12.574], [0.018, 3.183, 12.575], [-1.78, 6.241, 12.575], [-1.494, 8.498, 14.001], [0.317, 5.366, 14.004], [-0.187, 0.802, 14.038], [2.168, 2.174, 14.04], [-3.869, 7.129, 14.039], [-2.056, 3.991, 14.042], [-4.128, 4.889, 15.565], [2.418, 4.46, 15.587], [-5.944, 8.048, 15.586], [-3.594, 9.424, 15.618], [0.067, 3.083, 15.621], [-1.768, 6.251, 15.657], [-0.191, 0.806, 17.109], [-2.036, 3.985, 17.14], [-3.865, 7.153, 17.139], [2.169, 2.167, 17.109], [0.334, 5.352, 17.137], [-1.496, 8.521, 17.136], [0.07, 3.074, 18.658], [-1.767, 6.254, 18.69], [-3.602, 9.434, 18.656], [2.433, 4.428, 18.657], [-4.126, 4.892, 18.674], [-5.966, 8.079, 18.656], [-0.192, 0.805, 20.189], [-2.024, 3.973, 20.196], [-3.87, 7.171, 20.196], [2.167, 2.167, 20.188], [0.34, 5.338, 20.191], [-1.506, 8.536, 20.191]]}, "structure_relaxed_in_r2scan": {"lattice_angstrom": [[4.718, 2.724, 0.0], [-7.864, 8.172, 0.0], [-1.817, -0.897, 36.326]], "species": ["Nb", "Nb", "Nb", "Nb", "Nb", "Nb", "Ir", "Ir", "Ir", "Ir", "Ir", "Ir", "Nb", "Nb", "Nb", "Nb", "Nb", "Nb", "Nb", "N", "N", "N", "N", "N", "N", "N", "Ga", "Ga", "Ga", "Ga", "Ga", "Ga", "Ga", "N", "N", "N", "N", "N", "N", "N", "Al", "Al", "Al", "Al", "Al", "Al", "Al", "N", "N", "N", "N", "N", "N", "N", "Ga", "Ga", "Ga", "Ga", "Ga", "Ga", "Ga", "N", "N", "N", "N", "N", "N", "N", "Al", "Al", "Al", "Al", "Al", "Al", "Al", "N", "N", "N", "N", "N", "N", "N", "Ga", "Ga", "Ga", "Ga", "Ga", "Ga", "Ga", "N", "N", "N", "N", "N", "N", "N", "Al", "Al", "Al", "Al", "Al", "Al", "Al", "N", "N", "N", "N", "N", "N", "N", "Ga", "Ga", "Ga", "Ga", "Ga", "Ga", "Ga", "N", "N", "N", "N", "N", "N", "N", "Al", "Al", "Al", "Al", "Al", "Al", "Al", "N", "N", "N", "N", "N", "N", "N", "Nb", "Nb", "Nb", "Nb", "Nb", "Nb", "Ir", "Ir", "Ir", "Ir", "Ir", "Ir", "Nb", "Nb", "Nb", "Nb", "Nb", "Nb", "Ir", "Ir", "Ir", "Ir", "Ir", "Ir", "Nb", "Nb", "Nb", "Nb", "Nb", "Nb", "Ir", "Ir", "Ir", "Ir", "Ir", "Ir"], "cartesian_positions_angstrom": [[-2.212, 5.694, -14.103], [0.17, 7.024, -14.183], [-0.187, 2.194, -14.127], [2.161, 3.568, -14.037], [-6.417, 7.497, -14.956], [-4.042, 8.854, -14.876], [-2.386, 3.275, -12.873], [-4.451, 6.799, -13.122], [-0.037, 4.635, -12.857], [-2.05, 8.188, -13.069], [4.365, 2.497, -12.914], [2.003, 1.11, -12.975], [0.164, 7.403, -11.224], [1.596, 4.697, -10.759], [-6.196, 7.337, -11.036], [3.175, 1.943, -10.724], [0.109, 1.958, -11.116], [-1.506, 4.617, -10.733], [-3.043, 7.319, -10.891], [-1.483, 6.472, -9.945], [-3.21, 3.703, -9.822], [-0.021, 3.618, -9.816], [-4.753, 6.401, -9.944], [-3.163, 9.093, -9.881], [-6.355, 9.107, -9.895], [3.199, 3.741, -9.888], [-3.178, 3.663, -7.89], [-4.74, 6.377, -7.999], [3.136, 3.664, -7.918], [-6.322, 9.091, -7.957], [-0.018, 3.639, -7.885], [-1.573, 6.391, -7.966], [-3.164, 9.094, -7.926], [-3.158, 5.494, -7.294], [-1.6, 2.743, -7.25], [-4.743, 8.184, -7.292], [-0.029, 5.468, -7.259], [-1.581, 8.195, -7.29], [4.698, 2.74, -7.272], [1.567, 2.736, -7.271], [-4.731, 8.18, -5.396], [-3.157, 5.474, -5.393], [-1.579, 8.186, -5.391], [-1.586, 2.736, -5.364], [-0.017, 5.465, -5.371], [-0.009, 0.01, -5.379], [1.567, 2.731, -5.378], [-6.3, 9.088, -4.806], [-4.729, 6.368, -4.809], [-3.156, 9.088, -4.813], [-3.158, 3.652, -4.808], [-1.585, 6.372, -4.805], [3.137, 3.641, -4.801], [-0.007, 3.643, -4.804], [-6.291, 9.08, -2.846], [-4.718, 6.356, -2.846], [-3.145, 9.08, -2.846], [-3.145, 3.632, -2.846], [-1.573, 6.356, -2.846], [3.145, 3.632, -2.846], [0.0, 3.632, -2.846], [-4.718, 8.172, -2.178], [-3.145, 5.448, -2.178], [-1.573, 8.172, -2.178], [-1.573, 2.724, -2.178], [0.0, 5.448, -2.178], [0.0, 0.0, -2.178], [1.573, 2.724, -2.178], [-4.718, 8.172, -0.286], [-3.145, 5.448, -0.286], [-1.573, 8.172, -0.286], [-1.573, 2.724, -0.286], [0.0, 5.448, -0.286], [0.0, 0.0, -0.286], [1.573, 2.724, -0.286], [-6.291, 9.08, 0.286], [-4.718, 6.356, 0.286], [-3.145, 9.08, 0.286], [-3.145, 3.632, 0.286], [-1.573, 6.356, 0.286], [3.145, 3.632, 0.286], [0.0, 3.632, 0.286], [-6.291, 9.08, 2.252], [-4.718, 6.356, 2.252], [-3.145, 9.08, 2.252], [-3.145, 3.632, 2.252], [-1.573, 6.356, 2.252], [3.145, 3.632, 2.252], [0.0, 3.632, 2.252], [-4.718, 8.172, 2.919], [-3.145, 5.448, 2.919], [-1.573, 8.172, 2.919], [-1.573, 2.724, 2.919], [0.0, 5.448, 2.919], [0.0, 0.0, 2.919], [1.573, 2.724, 2.919], [-4.728, 8.182, 4.811], [-3.152, 5.453, 4.814], [-1.582, 8.182, 4.804], [-1.582, 2.73, 4.811], [-0.005, 5.45, 4.808], [-0.012, 0.01, 4.814], [1.56, 2.732, 4.813], [-6.304, 9.092, 5.39], [-4.73, 6.364, 5.371], [-3.156, 9.092, 5.385], [-3.154, 3.631, 5.387], [-1.572, 6.366, 5.372], [3.129, 3.643, 5.397], [-0.012, 3.636, 5.404], [-3.164, 3.632, 7.347], [-4.746, 6.366, 7.326], [-1.565, 6.38, 7.325], [3.11, 3.661, 7.358], [-6.313, 9.1, 7.351], [-0.024, 3.639, 7.372], [-3.167, 9.1, 7.347], [-3.145, 5.468, 7.922], [-1.6, 2.745, 8.06], [-4.742, 8.18, 7.982], [-0.016, 5.452, 8.036], [-1.6, 8.188, 8.005], [4.681, 2.757, 8.008], [1.554, 2.737, 8.048], [-3.144, 5.511, 9.778], [-1.648, 2.805, 9.966], [-4.719, 8.108, 9.864], [-0.059, 0.073, 9.888], [1.56, 2.714, 9.947], [-0.007, 5.457, 9.946], [-1.574, 8.217, 9.92], [-1.587, 6.382, 10.471], [-0.017, 3.616, 10.558], [-3.204, 9.132, 10.421], [3.079, 3.694, 10.582], [-6.3, 9.046, 10.469], [-4.698, 6.311, 10.417], [-3.228, 3.752, 10.486], [-4.063, 4.761, 12.289], [2.663, 4.108, 12.682], [-6.122, 8.423, 12.484], [-3.536, 9.438, 12.43], [0.069, 3.18, 12.639], [-1.804, 6.26, 12.57], [-1.535, 8.667, 13.741], [0.371, 5.362, 13.973], [-0.062, 0.65, 14.28], [2.32, 2.001, 14.276], [-3.957, 7.307, 13.767], [-2.009, 3.974, 13.978], [-4.16, 5.112, 15.366], [2.463, 4.468, 15.682], [-5.766, 7.791, 15.99], [-3.409, 9.166, 15.872], [0.129, 3.069, 15.633], [-1.824, 6.504, 15.531], [-0.116, 0.758, 17.18], [-2.075, 4.176, 16.913], [-3.596, 6.774, 17.482], [2.24, 2.12, 17.176], [0.29, 5.542, 16.914], [-1.212, 8.153, 17.473], [0.027, 3.193, 18.59], [-1.463, 5.837, 19.008], [-3.463, 9.29, 18.626], [2.409, 4.518, 18.635], [-3.791, 4.426, 19.031], [-5.836, 7.954, 18.744], [-0.209, 0.923, 20.171], [-1.755, 3.592, 20.65], [-3.637, 6.841, 20.323], [2.132, 2.277, 20.166], [0.591, 4.959, 20.647], [-1.272, 8.218, 20.312]]}}, {"contact_face": "(100)", "contact_strains_percent": [1.6, -4.8], "area_angstrom2": 42.8, "formula": "Al25Ga21Ir17N51Nb20", "electron_barrier_eV": 1.82, "hole_barrier_eV": 2.36, "interface_energy_J_per_m2": 0.85, "rough_electron_barrier_at_the_opposite_face_eV": 1.42, "k_mesh": [6, 4, 1], "largest_force_eV_per_angstrom": 0.1, "relaxation_settled": true, "thickest_mixed_layer_angstrom": 0.4, "contact_atoms": 37, "contact_atoms_over_3.6_angstrom_from_the_semiconductors": 19, "structure_from_the_learned_potential": {"lattice_angstrom": [[4.718, 2.724, 0.0], [-6.291, 5.448, 0.0], [1.855, -1.128, 38.676]], "species": ["Nb", "Nb", "Nb", "Nb", "Ir", "Ir", "Ir", "Ir", "Nb", "Nb", "Ga", "Nb", "Nb", "N", "N", "N", "N", "N", "Al", "Al", "Al", "Al", "Al", "N", "N", "N", "N", "N", "Ga", "Ga", "Ga", "Ga", "Ga", "N", "N", "N", "N", "N", "Al", "Al", "Al", "Al", "Al", "N", "N", "N", "N", "N", "Ga", "Ga", "Ga", "Ga", "Ga", "N", "N", "N", "N", "N", "Al", "Al", "Al", "Al", "Al", "N", "N", "N", "N", "N", "Ga", "Ga", "Ga", "Ga", "Ga", "N", "N", "N", "N", "N", "Al", "Al", "Al", "Al", "Al", "N", "N", "N", "N", "N", "Ga", "Ga", "Ga", "Ga", "Ga", "N", "N", "N", "N", "N", "Al", "Al", "Al", "Al", "Al", "N", "N", "N", "N", "N", "Ir", "Nb", "Nb", "Nb", "Nb", "N", "Ir", "Ir", "Ir", "Ir", "Nb", "Nb", "Nb", "Nb", "Ir", "Ir", "Ir", "Ir", "Nb", "Nb", "Nb", "Nb", "Ir", "Ir", "Ir", "Ir"], "cartesian_positions_angstrom": [[1.682, 4.159, -16.775], [-5.034, 4.885, -16.746], [-2.66, 6.234, -16.692], [-0.672, 2.793, -16.691], [-2.83, 3.861, -15.449], [-0.453, 5.205, -15.445], [1.45, 1.746, -15.392], [3.77, 3.168, -15.346], [1.552, 4.41, -13.652], [-4.718, 4.417, -13.529], [3.043, 1.845, -13.309], [-1.637, 4.479, -13.212], [0.005, 1.668, -13.165], [-3.165, 5.496, -12.431], [-1.606, 2.644, -12.403], [0.028, 5.49, -12.388], [1.53, 2.79, -12.332], [-6.174, 5.379, -12.313], [-3.156, 5.463, -10.484], [0.006, 5.449, -10.476], [-1.584, 2.708, -10.451], [1.573, 2.737, -10.445], [-1.555, 8.152, -10.414], [-3.146, 3.638, -9.925], [-0.014, 3.633, -9.911], [-1.574, 6.338, -9.903], [3.154, 3.626, -9.894], [1.581, 0.915, -9.891], [-3.147, 3.635, -7.936], [-0.004, 3.634, -7.931], [-1.574, 6.347, -7.926], [1.579, 0.909, -7.919], [3.147, 3.631, -7.917], [-6.288, 5.443, -7.282], [-1.576, 2.726, -7.283], [0.003, 5.448, -7.283], [1.569, 2.727, -7.28], [-3.144, 5.444, -7.275], [-3.144, 5.446, -5.374], [-1.573, 2.725, -5.378], [0.002, 5.448, -5.378], [0.002, -0.002, -5.377], [1.572, 2.725, -5.376], [-4.718, 6.356, -4.814], [-3.145, 3.63, -4.813], [-1.572, 6.354, -4.814], [3.146, 3.631, -4.816], [-0.001, 3.632, -4.814], [-4.718, 6.356, -2.846], [-3.145, 3.632, -2.846], [-1.573, 6.356, -2.846], [3.145, 3.632, -2.846], [0.0, 3.632, -2.846], [-3.145, 5.448, -2.178], [-1.573, 2.724, -2.178], [0.0, 5.448, -2.178], [0.0, 0.0, -2.178], [1.573, 2.724, -2.178], [-3.145, 5.448, -0.286], [-1.573, 2.724, -0.286], [0.0, 5.448, -0.286], [0.0, 0.0, -0.286], [1.573, 2.724, -0.286], [-4.718, 6.356, 0.286], [-3.145, 3.632, 0.286], [-1.573, 6.356, 0.286], [3.145, 3.632, 0.286], [0.0, 3.632, 0.286], [-4.718, 6.356, 2.252], [-3.145, 3.632, 2.252], [-1.573, 6.356, 2.252], [3.145, 3.632, 2.252], [0.0, 3.632, 2.252], [-3.145, 5.448, 2.919], [-1.573, 2.724, 2.919], [0.0, 5.448, 2.919], [0.0, 0.0, 2.919], [1.573, 2.724, 2.919], [-3.144, 5.449, 4.805], [-1.57, 2.725, 4.806], [0.001, 5.448, 4.809], [0.001, -0.001, 4.806], [1.573, 2.724, 4.807], [-4.718, 6.354, 5.394], [-3.143, 3.633, 5.388], [-1.574, 6.356, 5.396], [3.146, 3.632, 5.389], [0.001, 3.631, 5.398], [3.141, 3.637, 7.337], [-3.141, 3.633, 7.337], [-4.717, 6.354, 7.344], [-1.574, 6.355, 7.349], [0.002, 3.633, 7.355], [0.006, 5.459, 8.015], [-0.008, 0.006, 8.022], [1.582, 2.717, 8.026], [-1.578, 2.721, 8.028], [-3.149, 5.444, 8.036], [4.7, 2.726, 9.888], [1.577, 2.724, 9.903], [0.026, 5.445, 9.899], [-3.148, 5.431, 9.916], [-1.56, 2.738, 9.916], [0.018, 3.631, 10.377], [-1.57, 6.36, 10.447], [-4.736, 6.338, 10.494], [-3.128, 3.63, 10.526], [3.141, 3.644, 10.522], [-0.088, 3.91, 12.447], [-1.423, 6.048, 12.491], [-4.745, 6.183, 12.563], [3.147, 3.736, 12.614], [-3.113, 3.603, 12.648], [-3.157, 7.252, 12.882], [-0.944, 2.749, 14.596], [1.341, 4.114, 14.603], [-5.257, 4.684, 14.647], [-2.964, 6.152, 14.704], [-3.124, 3.707, 15.934], [3.524, 3.08, 15.947], [-0.803, 5.104, 15.966], [1.16, 1.706, 15.977], [-5.319, 4.758, 17.492], [-0.984, 2.716, 17.48], [-2.953, 6.11, 17.478], [1.372, 4.066, 17.475], [1.168, 1.687, 18.961], [-0.8, 5.094, 18.96], [3.522, 3.054, 18.925], [-3.155, 3.726, 18.928], [-5.307, 4.741, 20.414], [-0.993, 2.716, 20.401], [-2.955, 6.111, 20.393], [1.357, 4.075, 20.391]]}, "structure_relaxed_in_r2scan": {"lattice_angstrom": [[4.718, 2.724, 0.0], [-6.291, 5.448, 0.0], [1.867, -1.183, 38.595]], "species": ["Nb", "Nb", "Nb", "Nb", "Ir", "Ir", "Ir", "Ir", "Nb", "Nb", "Ga", "Nb", "Nb", "N", "N", "N", "N", "N", "Al", "Al", "Al", "Al", "Al", "N", "N", "N", "N", "N", "Ga", "Ga", "Ga", "Ga", "Ga", "N", "N", "N", "N", "N", "Al", "Al", "Al", "Al", "Al", "N", "N", "N", "N", "N", "Ga", "Ga", "Ga", "Ga", "Ga", "N", "N", "N", "N", "N", "Al", "Al", "Al", "Al", "Al", "N", "N", "N", "N", "N", "Ga", "Ga", "Ga", "Ga", "Ga", "N", "N", "N", "N", "N", "Al", "Al", "Al", "Al", "Al", "N", "N", "N", "N", "N", "Ga", "Ga", "Ga", "Ga", "Ga", "N", "N", "N", "N", "N", "Al", "Al", "Al", "Al", "Al", "N", "N", "N", "N", "N", "Ir", "Nb", "Nb", "Nb", "Nb", "N", "Ir", "Ir", "Ir", "Ir", "Nb", "Nb", "Nb", "Nb", "Ir", "Ir", "Ir", "Ir", "Nb", "Nb", "Nb", "Nb", "Ir", "Ir", "Ir", "Ir"], "cartesian_positions_angstrom": [[1.644, 4.208, -16.763], [-5.038, 4.931, -16.802], [-2.675, 6.271, -16.632], [-0.711, 2.839, -16.653], [-2.878, 3.881, -15.434], [-0.489, 5.267, -15.442], [1.44, 1.837, -15.41], [3.775, 3.21, -15.357], [1.57, 4.332, -13.647], [-4.71, 4.373, -13.501], [2.986, 1.811, -13.345], [-1.666, 4.459, -13.242], [-0.042, 1.594, -13.211], [-3.151, 5.499, -12.42], [-1.577, 2.65, -12.4], [0.022, 5.474, -12.376], [1.496, 2.81, -12.328], [-6.164, 5.347, -12.302], [-3.153, 5.467, -10.492], [0.007, 5.451, -10.484], [-1.578, 2.711, -10.473], [1.563, 2.739, -10.454], [-1.555, 8.15, -10.427], [-3.142, 3.641, -9.923], [-0.015, 3.636, -9.901], [-1.573, 6.339, -9.892], [3.153, 3.625, -9.9], [1.579, 0.917, -9.89], [-3.145, 3.635, -7.946], [-0.005, 3.634, -7.936], [-1.573, 6.347, -7.93], [1.579, 0.909, -7.927], [3.146, 3.632, -7.93], [-6.289, 5.445, -7.28], [-1.576, 2.725, -7.279], [0.005, 5.449, -7.278], [1.57, 2.726, -7.277], [-3.144, 5.443, -7.272], [-3.145, 5.446, -5.377], [-1.574, 2.724, -5.381], [0.002, 5.448, -5.381], [0.001, -0.001, -5.381], [1.572, 2.725, -5.38], [-4.718, 6.356, -4.812], [-3.145, 3.631, -4.809], [-1.572, 6.355, -4.811], [3.146, 3.632, -4.812], [-0.001, 3.632, -4.812], [-4.718, 6.356, -2.846], [-3.145, 3.632, -2.846], [-1.573, 6.356, -2.846], [3.145, 3.632, -2.846], [0.0, 3.632, -2.846], [-3.145, 5.448, -2.178], [-1.573, 2.724, -2.178], [0.0, 5.448, -2.178], [0.0, 0.0, -2.178], [1.573, 2.724, -2.178], [-3.145, 5.448, -0.286], [-1.573, 2.724, -0.286], [0.0, 5.448, -0.286], [0.0, 0.0, -0.286], [1.573, 2.724, -0.286], [-4.718, 6.356, 0.286], [-3.145, 3.632, 0.286], [-1.573, 6.356, 0.286], [3.145, 3.632, 0.286], [0.0, 3.632, 0.286], [-4.718, 6.356, 2.252], [-3.145, 3.632, 2.252], [-1.573, 6.356, 2.252], [3.145, 3.632, 2.252], [0.0, 3.632, 2.252], [-3.145, 5.448, 2.919], [-1.573, 2.724, 2.919], [0.0, 5.448, 2.919], [0.0, 0.0, 2.919], [1.573, 2.724, 2.919], [-3.144, 5.451, 4.81], [-1.569, 2.726, 4.812], [0.002, 5.449, 4.815], [0.001, 0.001, 4.811], [1.573, 2.725, 4.813], [-4.717, 6.356, 5.389], [-3.141, 3.636, 5.38], [-1.573, 6.359, 5.387], [3.146, 3.633, 5.383], [0.003, 3.632, 5.392], [3.141, 3.636, 7.341], [-3.136, 3.637, 7.336], [-4.716, 6.356, 7.35], [-1.57, 6.362, 7.348], [0.004, 3.632, 7.361], [0.011, 5.464, 7.99], [-0.007, 0.009, 8.015], [1.584, 2.717, 8.018], [-1.577, 2.721, 8.01], [-3.142, 5.45, 8.017], [4.697, 2.725, 9.902], [1.572, 2.726, 9.918], [0.03, 5.444, 9.882], [-3.14, 5.437, 9.91], [-1.556, 2.731, 9.912], [0.01, 3.641, 10.352], [-1.553, 6.357, 10.449], [-4.734, 6.335, 10.492], [-3.127, 3.632, 10.498], [3.136, 3.646, 10.528], [-0.101, 3.87, 12.441], [-1.377, 6.025, 12.497], [-4.636, 6.095, 12.568], [3.02, 3.753, 12.645], [-3.107, 3.641, 12.599], [-3.072, 7.235, 12.831], [-0.989, 2.706, 14.587], [1.303, 4.096, 14.612], [-5.256, 4.689, 14.671], [-2.959, 6.18, 14.69], [-3.151, 3.721, 15.9], [3.499, 3.093, 15.993], [-0.813, 5.086, 16.042], [1.15, 1.689, 15.972], [-5.341, 4.76, 17.506], [-1.0, 2.716, 17.464], [-2.96, 6.092, 17.461], [1.356, 4.064, 17.459], [1.159, 1.689, 18.938], [-0.821, 5.088, 18.998], [3.523, 3.044, 18.916], [-3.167, 3.711, 18.847], [-5.322, 4.733, 20.355], [-0.999, 2.71, 20.34], [-2.986, 6.109, 20.338], [1.348, 4.066, 20.331]]}}, {"contact_face": "(001)", "contact_strains_percent": [-3.8, -4.8], "area_angstrom2": 60.0, "formula": "Al28Ga28Ir24N63Nb30", "electron_barrier_eV": 1.46, "hole_barrier_eV": 2.72, "interface_energy_J_per_m2": 0.25, "rough_electron_barrier_at_the_opposite_face_eV": 1.85, "k_mesh": [6, 2, 1], "largest_force_eV_per_angstrom": 0.116, "relaxation_settled": true, "thickest_mixed_layer_angstrom": 0.0, "contact_atoms": 54, "contact_atoms_over_3.6_angstrom_from_the_semiconductors": 32, "structure_from_the_learned_potential": {"lattice_angstrom": [[4.718, 2.724, 0.0], [-7.864, 8.172, 0.0], [-3.718, 2.533, 35.646]], "species": ["Ir", "Ir", "Ir", "Ir", "Ir", "Ir", "Ir", "Ir", "Nb", "Nb", "Nb", "Nb", "Nb", "Nb", "Nb", "N", "N", "N", "N", "N", "N", "N", "Ga", "Ga", "Ga", "Ga", "Ga", "Ga", "Ga", "N", "N", "N", "N", "N", "N", "N", "Al", "Al", "Al", "Al", "Al", "Al", "Al", "N", "N", "N", "N", "N", "N", "N", "Ga", "Ga", "Ga", "Ga", "Ga", "Ga", "Ga", "N", "N", "N", "N", "N", "N", "N", "Al", "Al", "Al", "Al", "Al", "Al", "Al", "N", "N", "N", "N", "N", "N", "N", "Ga", "Ga", "Ga", "Ga", "Ga", "Ga", "Ga", "N", "N", "N", "N", "N", "N", "N", "Al", "Al", "Al", "Al", "Al", "Al", "Al", "N", "N", "N", "N", "N", "N", "N", "Ga", "Ga", "Ga", "Ga", "Ga", "Ga", "Ga", "N", "N", "N", "N", "N", "N", "N", "Al", "Al", "Al", "Al", "Al", "Al", "Al", "N", "N", "N", "N", "N", "N", "N", "Nb", "Nb", "Nb", "Nb", "Nb", "Nb", "Nb", "Ir", "Ir", "Ir", "Ir", "Ir", "Ir", "Ir", "Ir", "Nb", "Nb", "Nb", "Nb", "Nb", "Nb", "Nb", "Nb", "Ir", "Ir", "Ir", "Ir", "Ir", "Ir", "Ir", "Ir", "Nb", "Nb", "Nb", "Nb", "Nb", "Nb", "Nb", "Nb"], "cartesian_positions_angstrom": [[-0.721, 5.991, -13.084], [-3.11, 4.686, -13.078], [-4.487, 7.024, -13.026], [0.604, 3.611, -13.003], [1.973, 1.221, -12.984], [-2.103, 8.33, -13.006], [-1.782, 2.282, -12.98], [4.329, 2.57, -12.964], [0.078, 1.836, -11.054], [-6.234, 7.333, -11.052], [-1.461, 4.525, -11.021], [0.044, 7.366, -10.959], [-3.054, 7.261, -10.807], [1.618, 4.602, -10.758], [-4.657, 10.006, -10.728], [-1.525, 6.307, -9.907], [-3.167, 3.691, -9.901], [1.557, 0.91, -9.876], [-4.742, 6.402, -9.887], [0.016, 3.591, -9.883], [-3.126, 9.046, -9.863], [3.132, 3.638, -9.855], [1.566, 0.904, -7.926], [-0.001, 3.623, -7.929], [-4.723, 6.361, -7.93], [-1.56, 6.346, -7.933], [-3.145, 3.644, -7.923], [-3.138, 9.074, -7.884], [3.146, 3.634, -7.876], [-3.143, 5.456, -7.292], [0.007, 5.444, -7.291], [-1.564, 8.162, -7.285], [-1.577, 2.731, -7.281], [-4.723, 8.172, -7.278], [-7.862, 8.169, -7.272], [1.568, 2.718, -7.276], [-4.719, 8.17, -5.373], [-3.143, 5.45, -5.38], [-1.567, 8.167, -5.374], [-1.574, 2.729, -5.372], [0.003, 5.446, -5.38], [0.003, -0.001, -5.365], [1.571, 2.722, -5.371], [-6.291, 9.079, -4.813], [-4.717, 6.354, -4.818], [-3.143, 9.076, -4.82], [-3.147, 3.634, -4.82], [-1.571, 6.352, -4.82], [3.145, 3.632, -4.82], [-0.001, 3.632, -4.817], [-6.291, 9.08, -2.846], [-4.718, 6.356, -2.846], [-3.145, 9.08, -2.846], [-3.145, 3.632, -2.846], [-1.573, 6.356, -2.846], [3.145, 3.632, -2.846], [0.0, 3.632, -2.846], [-4.718, 8.172, -2.178], [-3.145, 5.448, -2.178], [-1.573, 8.172, -2.178], [-1.573, 2.724, -2.178], [0.0, 5.448, -2.178], [0.0, 0.0, -2.178], [1.573, 2.724, -2.178], [-4.718, 8.172, -0.286], [-3.145, 5.448, -0.286], [-1.573, 8.172, -0.286], [-1.573, 2.724, -0.286], [0.0, 5.448, -0.286], [0.0, 0.0, -0.286], [1.573, 2.724, -0.286], [-6.291, 9.08, 0.286], [-4.718, 6.356, 0.286], [-3.145, 9.08, 0.286], [-3.145, 3.632, 0.286], [-1.573, 6.356, 0.286], [3.145, 3.632, 0.286], [0.0, 3.632, 0.286], [-6.291, 9.08, 2.252], [-4.718, 6.356, 2.252], [-3.145, 9.08, 2.252], [-3.145, 3.632, 2.252], [-1.573, 6.356, 2.252], [3.145, 3.632, 2.252], [0.0, 3.632, 2.252], [-4.718, 8.172, 2.919], [-3.145, 5.448, 2.919], [-1.573, 8.172, 2.919], [-1.573, 2.724, 2.919], [0.0, 5.448, 2.919], [0.0, 0.0, 2.919], [1.573, 2.724, 2.919], [-4.72, 8.177, 4.807], [-3.146, 5.452, 4.798], [-1.575, 8.177, 4.803], [-1.568, 2.719, 4.803], [0.004, 5.446, 4.798], [0.002, 0.001, 4.806], [1.576, 2.72, 4.807], [-6.295, 9.077, 5.416], [-4.721, 6.362, 5.39], [-3.149, 9.085, 5.406], [-3.142, 3.633, 5.376], [-1.57, 6.358, 5.376], [3.148, 3.625, 5.406], [0.004, 3.626, 5.39], [-3.14, 3.634, 7.314], [-1.569, 6.362, 7.314], [-4.722, 6.373, 7.336], [0.012, 3.622, 7.336], [3.151, 3.618, 7.358], [-3.155, 9.094, 7.359], [1.561, 0.902, 7.375], [0.004, 5.448, 7.985], [-3.145, 5.453, 7.985], [-1.573, 2.721, 8.006], [-1.577, 8.175, 8.007], [-4.721, 8.182, 8.058], [1.579, 2.719, 8.058], [4.711, 2.722, 8.103], [-3.142, 5.471, 9.845], [0.021, 5.441, 9.846], [-1.578, 2.747, 9.866], [-1.556, 8.158, 9.868], [-4.717, 8.191, 9.94], [1.59, 2.717, 9.94], [-3.155, 10.892, 10.004], [-1.56, 6.333, 10.442], [-3.158, 3.655, 10.444], [-0.007, 3.636, 10.451], [-4.718, 6.348, 10.454], [-3.118, 9.044, 10.579], [3.128, 3.676, 10.579], [-6.292, 9.079, 10.579], [-1.383, 5.862, 12.511], [-3.484, 4.053, 12.512], [0.051, 3.424, 12.545], [-4.874, 6.51, 12.55], [-2.804, 8.338, 12.603], [2.67, 4.306, 12.602], [1.555, 0.898, 12.735], [-0.34, 1.36, 14.498], [-6.858, 7.201, 14.505], [2.026, 2.732, 14.526], [-4.488, 8.565, 14.531], [-0.764, 7.507, 14.499], [-1.746, 3.76, 14.498], [0.62, 5.126, 14.51], [-3.114, 6.15, 14.515], [-6.349, 9.053, 16.607], [0.134, 3.243, 16.519], [-1.242, 5.614, 16.545], [-2.607, 8.003, 16.557], [-3.987, 10.415, 16.584], [2.48, 4.634, 16.556], [-3.618, 4.28, 16.547], [-4.986, 6.669, 16.522], [-6.83, 7.166, 18.569], [-0.361, 1.402, 18.576], [-1.741, 3.76, 18.578], [-3.109, 6.136, 18.566], [-4.471, 8.525, 18.568], [1.997, 2.76, 18.572], [0.617, 5.12, 18.576], [-0.749, 7.5, 18.564], [-6.329, 9.049, 20.554], [0.127, 3.259, 20.613], [-1.254, 5.628, 20.615], [-2.603, 8.02, 20.582], [-3.99, 10.436, 20.55], [2.47, 4.628, 20.618], [-3.617, 4.25, 20.613], [-4.953, 6.628, 20.565]]}, "structure_relaxed_in_r2scan": {"lattice_angstrom": [[4.718, 2.724, 0.0], [-7.864, 8.172, 0.0], [-3.702, 2.537, 35.655]], "species": ["Ir", "Ir", "Ir", "Ir", "Ir", "Ir", "Ir", "Ir", "Nb", "Nb", "Nb", "Nb", "Nb", "Nb", "Nb", "N", "N", "N", "N", "N", "N", "N", "Ga", "Ga", "Ga", "Ga", "Ga", "Ga", "Ga", "N", "N", "N", "N", "N", "N", "N", "Al", "Al", "Al", "Al", "Al", "Al", "Al", "N", "N", "N", "N", "N", "N", "N", "Ga", "Ga", "Ga", "Ga", "Ga", "Ga", "Ga", "N", "N", "N", "N", "N", "N", "N", "Al", "Al", "Al", "Al", "Al", "Al", "Al", "N", "N", "N", "N", "N", "N", "N", "Ga", "Ga", "Ga", "Ga", "Ga", "Ga", "Ga", "N", "N", "N", "N", "N", "N", "N", "Al", "Al", "Al", "Al", "Al", "Al", "Al", "N", "N", "N", "N", "N", "N", "N", "Ga", "Ga", "Ga", "Ga", "Ga", "Ga", "Ga", "N", "N", "N", "N", "N", "N", "N", "Al", "Al", "Al", "Al", "Al", "Al", "Al", "N", "N", "N", "N", "N", "N", "N", "Nb", "Nb", "Nb", "Nb", "Nb", "Nb", "Nb", "Ir", "Ir", "Ir", "Ir", "Ir", "Ir", "Ir", "Ir", "Nb", "Nb", "Nb", "Nb", "Nb", "Nb", "Nb", "Nb", "Ir", "Ir", "Ir", "Ir", "Ir", "Ir", "Ir", "Ir", "Nb", "Nb", "Nb", "Nb", "Nb", "Nb", "Nb", "Nb"], "cartesian_positions_angstrom": [[-0.733, 6.014, -13.086], [-3.098, 4.676, -13.103], [-4.501, 7.026, -13.048], [0.582, 3.61, -13.026], [1.952, 1.229, -12.985], [-2.119, 8.373, -13.039], [-1.771, 2.271, -13.001], [4.322, 2.58, -12.959], [0.11, 1.869, -11.036], [-6.189, 7.359, -11.041], [-1.412, 4.569, -11.031], [0.112, 7.416, -11.006], [-2.98, 7.27, -10.89], [1.65, 4.649, -10.833], [-4.62, 10.023, -10.766], [-1.482, 6.296, -9.895], [-3.152, 3.724, -9.904], [1.571, 0.926, -9.844], [-4.73, 6.447, -9.875], [0.049, 3.583, -9.859], [-3.096, 9.042, -9.886], [3.136, 3.655, -9.876], [1.564, 0.904, -7.925], [-0.002, 3.621, -7.938], [-4.726, 6.362, -7.948], [-1.563, 6.342, -7.954], [-3.153, 3.645, -7.951], [-3.142, 9.067, -7.924], [3.136, 3.633, -7.913], [-3.147, 5.454, -7.281], [0.005, 5.444, -7.276], [-1.57, 8.161, -7.278], [-1.584, 2.727, -7.276], [-4.72, 8.172, -7.263], [-7.873, 8.163, -7.271], [1.569, 2.72, -7.256], [-4.719, 8.169, -5.379], [-3.146, 5.449, -5.39], [-1.571, 8.167, -5.386], [-1.577, 2.726, -5.383], [0.0, 5.447, -5.387], [-0.003, -0.004, -5.378], [1.569, 2.722, -5.375], [-6.293, 9.077, -4.799], [-4.719, 6.353, -4.802], [-3.144, 9.077, -4.801], [-3.148, 3.633, -4.803], [-1.573, 6.353, -4.803], [3.144, 3.633, -4.801], [-0.003, 3.632, -4.801], [-6.291, 9.08, -2.846], [-4.718, 6.356, -2.846], [-3.145, 9.08, -2.846], [-3.145, 3.632, -2.846], [-1.573, 6.356, -2.846], [3.145, 3.632, -2.846], [0.0, 3.632, -2.846], [-4.718, 8.172, -2.178], [-3.145, 5.448, -2.178], [-1.573, 8.172, -2.178], [-1.573, 2.724, -2.178], [0.0, 5.448, -2.178], [0.0, 0.0, -2.178], [1.573, 2.724, -2.178], [-4.718, 8.172, -0.286], [-3.145, 5.448, -0.286], [-1.573, 8.172, -0.286], [-1.573, 2.724, -0.286], [0.0, 5.448, -0.286], [0.0, 0.0, -0.286], [1.573, 2.724, -0.286], [-6.291, 9.08, 0.286], [-4.718, 6.356, 0.286], [-3.145, 9.08, 0.286], [-3.145, 3.632, 0.286], [-1.573, 6.356, 0.286], [3.145, 3.632, 0.286], [0.0, 3.632, 0.286], [-6.291, 9.08, 2.252], [-4.718, 6.356, 2.252], [-3.145, 9.08, 2.252], [-3.145, 3.632, 2.252], [-1.573, 6.356, 2.252], [3.145, 3.632, 2.252], [0.0, 3.632, 2.252], [-4.718, 8.172, 2.919], [-3.145, 5.448, 2.919], [-1.573, 8.172, 2.919], [-1.573, 2.724, 2.919], [0.0, 5.448, 2.919], [0.0, 0.0, 2.919], [1.573, 2.724, 2.919], [-4.723, 8.176, 4.816], [-3.149, 5.451, 4.809], [-1.577, 8.177, 4.813], [-1.572, 2.719, 4.813], [-0.0, 5.445, 4.809], [-0.002, -0.001, 4.814], [1.573, 2.719, 4.816], [-6.298, 9.077, 5.405], [-4.723, 6.362, 5.383], [-3.152, 9.085, 5.398], [-3.144, 3.632, 5.37], [-1.573, 6.358, 5.371], [3.145, 3.626, 5.398], [0.002, 3.626, 5.383], [-3.146, 3.632, 7.325], [-1.574, 6.358, 7.326], [-4.73, 6.373, 7.345], [0.008, 3.617, 7.344], [3.149, 3.617, 7.366], [-3.159, 9.093, 7.367], [1.558, 0.901, 7.379], [0.0, 5.441, 7.966], [-3.154, 5.454, 7.965], [-1.577, 2.72, 7.99], [-1.582, 8.173, 7.99], [-4.725, 8.182, 8.038], [1.577, 2.716, 8.037], [4.711, 2.722, 8.083], [-3.156, 5.47, 9.848], [0.018, 5.431, 9.85], [-1.587, 2.739, 9.875], [-1.572, 8.156, 9.876], [-4.726, 8.198, 9.945], [1.592, 2.708, 9.941], [-3.164, 10.888, 10.014], [-1.564, 6.325, 10.396], [-3.165, 3.659, 10.404], [-0.002, 3.62, 10.421], [-4.733, 6.362, 10.418], [-3.128, 9.044, 10.555], [3.121, 3.671, 10.553], [-6.298, 9.08, 10.563], [-1.414, 5.916, 12.455], [-3.468, 4.003, 12.473], [0.032, 3.473, 12.494], [-4.848, 6.453, 12.489], [-2.829, 8.369, 12.6], [2.685, 4.27, 12.594], [1.587, 0.89, 12.722], [-0.324, 1.362, 14.448], [-6.838, 7.197, 14.473], [2.038, 2.728, 14.498], [-4.473, 8.57, 14.524], [-0.755, 7.496, 14.502], [-1.738, 3.768, 14.468], [0.617, 5.125, 14.507], [-3.112, 6.145, 14.508], [-6.334, 9.038, 16.617], [0.16, 3.209, 16.494], [-1.23, 5.594, 16.52], [-2.601, 8.012, 16.55], [-3.989, 10.439, 16.552], [2.478, 4.653, 16.554], [-3.619, 4.293, 16.55], [-4.982, 6.68, 16.535], [-6.834, 7.168, 18.58], [-0.353, 1.403, 18.582], [-1.726, 3.768, 18.557], [-3.095, 6.144, 18.551], [-4.458, 8.537, 18.574], [2.004, 2.764, 18.572], [0.614, 5.121, 18.544], [-0.751, 7.494, 18.544], [-6.319, 9.05, 20.558], [0.12, 3.28, 20.626], [-1.247, 5.624, 20.634], [-2.599, 8.007, 20.602], [-3.991, 10.466, 20.568], [2.463, 4.671, 20.608], [-3.602, 4.251, 20.593], [-4.931, 6.604, 20.551]]}}, {"contact_face": "(001)", "contact_strains_percent": [-0.2, -6.8], "area_angstrom2": 68.5, "formula": "Al32Ga32Ir27N72Nb35", "electron_barrier_eV": 1.08, "hole_barrier_eV": 3.11, "interface_energy_J_per_m2": 0.69, "rough_electron_barrier_at_the_opposite_face_eV": 2.12, "k_mesh": [4, 4, 1], "largest_force_eV_per_angstrom": 0.101, "relaxation_settled": true, "thickest_mixed_layer_angstrom": 0.0, "contact_atoms": 62, "contact_atoms_over_3.6_angstrom_from_the_semiconductors": 36, "structure_from_the_learned_potential": {"lattice_angstrom": [[-3.145, 5.448, 0.0], [-7.864, -8.172, 0.0], [3.797, 3.807, 35.518]], "species": ["Ir", "Ir", "Ir", "Ir", "Ir", "Ir", "Ir", "Ir", "Ir", "Nb", "Nb", "Nb", "Nb", "Nb", "Nb", "Nb", "Nb", "Nb", "N", "N", "N", "N", "N", "N", "N", "N", "Ga", "Ga", "Ga", "Ga", "Ga", "Ga", "N", "N", "N", "N", "Ga", "N", "Ga", "N", "N", "N", "Al", "Al", "Al", "Al", "Al", "Al", "Al", "Al", "N", "N", "N", "N", "N", "N", "N", "N", "Ga", "Ga", "Ga", "Ga", "Ga", "Ga", "Ga", "Ga", "N", "N", "N", "N", "N", "N", "N", "N", "Al", "Al", "Al", "Al", "Al", "Al", "Al", "Al", "N", "N", "N", "N", "N", "N", "N", "N", "Ga", "Ga", "Ga", "Ga", "Ga", "Ga", "Ga", "Ga", "N", "N", "N", "N", "N", "N", "N", "N", "Al", "Al", "Al", "Al", "Al", "Al", "Al", "Al", "N", "N", "N", "N", "N", "N", "N", "N", "Ga", "Ga", "Ga", "Ga", "Ga", "Ga", "Ga", "Ga", "N", "N", "N", "N", "N", "N", "N", "N", "Al", "Al", "Al", "Al", "Al", "Al", "Al", "Al", "N", "N", "N", "N", "N", "N", "N", "N", "Nb", "Nb", "Nb", "Nb", "Nb", "Nb", "Nb", "Nb", "Ir", "Ir", "Ir", "Ir", "Ir", "Ir", "Ir", "Ir", "Ir", "Nb", "Nb", "Nb", "Nb", "Nb", "Nb", "Nb", "Nb", "Nb", "Ir", "Ir", "Ir", "Ir", "Ir", "Ir", "Ir", "Ir", "Ir", "Nb", "Nb", "Nb", "Nb", "Nb", "Nb", "Nb", "Nb", "Nb"], "cartesian_positions_angstrom": [[-10.191, -3.236, -12.989], [-3.753, 2.496, -12.962], [-6.522, -2.319, -12.999], [-7.927, -4.76, -12.981], [-4.218, -3.782, -12.996], [-8.793, -0.803, -12.951], [-2.863, -1.384, -12.951], [-5.162, 0.077, -12.931], [-1.429, 1.013, -12.933], [-8.241, -2.753, -10.9], [-6.065, -4.175, -11.01], [-1.736, 2.878, -10.956], [-1.128, -0.941, -10.951], [-7.325, -6.68, -10.843], [-6.99, -0.335, -10.924], [-3.35, 0.493, -10.912], [-5.739, 2.008, -10.869], [-4.768, -1.816, -10.824], [-3.745, 2.519, -10.698], [-10.178, -3.31, -10.778], [-1.435, 0.971, -9.947], [-7.832, -4.745, -9.897], [-2.887, -1.478, -9.898], [-5.108, 0.209, -9.851], [-6.561, -2.182, -9.833], [-4.38, -3.983, -9.827], [-1.554, 0.904, -7.998], [-7.835, -4.548, -7.956], [-3.117, -1.767, -7.965], [-4.773, 0.781, -7.956], [-6.34, -1.861, -7.906], [-4.676, -4.452, -7.92], [-4.741, 2.653, -7.33], [-6.247, -5.426, -7.31], [0.026, 0.029, -7.309], [-9.404, -5.473, -7.288], [-9.382, -1.775, -8.132], [-3.123, 0.032, -7.283], [-3.141, 3.621, -7.568], [-7.917, -2.75, -7.267], [-4.695, -2.645, -7.258], [-6.345, -0.037, -7.246], [-7.881, -2.729, -5.378], [-6.311, -0.013, -5.359], [-4.749, 2.689, -5.372], [-6.272, -5.443, -5.399], [-4.719, -2.703, -5.365], [-3.138, 0.006, -5.382], [-9.401, -5.465, -5.36], [0.016, 0.034, -5.376], [-9.437, -1.805, -4.811], [-4.718, -4.524, -4.813], [-3.136, -1.81, -4.817], [-7.854, -4.547, -4.818], [-6.304, -1.824, -4.808], [-4.722, 0.892, -4.817], [-3.149, 3.625, -4.885], [-1.566, 0.904, -4.814], [-9.436, -1.816, -2.846], [-4.718, -4.54, -2.846], [-3.145, -1.816, -2.846], [-7.864, -4.54, -2.846], [-6.291, -1.816, -2.846], [-4.718, 0.908, -2.846], [-3.145, 3.632, -2.846], [-1.573, 0.908, -2.846], [-7.864, -2.724, -2.178], [-6.291, 0.0, -2.178], [-4.718, 2.724, -2.178], [-6.291, -5.448, -2.178], [-4.718, -2.724, -2.178], [-3.145, 0.0, -2.178], [-9.436, -5.448, -2.178], [0.0, 0.0, -2.178], [-7.864, -2.724, -0.286], [-6.291, 0.0, -0.286], [-4.718, 2.724, -0.286], [-6.291, -5.448, -0.286], [-4.718, -2.724, -0.286], [-3.145, 0.0, -0.286], [-9.436, -5.448, -0.286], [0.0, 0.0, -0.286], [-9.436, -1.816, 0.286], [-4.718, -4.54, 0.286], [-3.145, -1.816, 0.286], [-7.864, -4.54, 0.286], [-6.291, -1.816, 0.286], [-4.718, 0.908, 0.286], [-3.145, 3.632, 0.286], [-1.573, 0.908, 0.286], [-9.436, -1.816, 2.252], [-4.718, -4.54, 2.252], [-3.145, -1.816, 2.252], [-7.864, -4.54, 2.252], [-6.291, -1.816, 2.252], [-4.718, 0.908, 2.252], [-3.145, 3.632, 2.252], [-1.573, 0.908, 2.252], [-7.864, -2.724, 2.919], [-6.291, 0.0, 2.919], [-4.718, 2.724, 2.919], [-6.291, -5.448, 2.919], [-4.718, -2.724, 2.919], [-3.145, 0.0, 2.919], [-9.436, -5.448, 2.919], [0.0, 0.0, 2.919], [-7.864, -2.722, 4.8], [-6.284, 0.001, 4.804], [-4.716, 2.722, 4.808], [-6.291, -5.447, 4.801], [-4.713, -2.724, 4.804], [-3.143, -0.001, 4.806], [-9.44, -5.447, 4.805], [-0.004, 0.0, 4.804], [-9.441, -1.817, 5.385], [-4.715, -4.542, 5.386], [-3.141, -1.816, 5.404], [-7.867, -4.54, 5.383], [-6.288, -1.816, 5.385], [-4.711, 0.906, 5.41], [-3.15, 3.634, 5.402], [-1.577, 0.909, 5.402], [-9.451, -1.814, 7.327], [-7.874, -4.533, 7.325], [-4.71, -4.544, 7.33], [-6.284, -1.813, 7.328], [-1.583, 0.912, 7.352], [-3.134, -1.819, 7.356], [-3.16, 3.638, 7.354], [-4.697, 0.901, 7.367], [-6.299, -5.442, 7.994], [-7.868, -2.713, 7.994], [-4.715, -2.729, 8.014], [-6.283, -0.002, 8.024], [-1.581, 2.734, 8.028], [-0.012, 0.01, 8.038], [-4.718, 2.715, 8.063], [-3.127, -0.015, 8.082], [-6.322, -5.448, 9.854], [-7.87, -2.682, 9.855], [-4.731, -2.751, 9.877], [-9.459, -5.395, 9.894], [-6.267, 0.0, 9.896], [-0.031, 0.026, 9.915], [-4.718, 2.704, 9.95], [-3.104, -0.031, 9.975], [-6.281, -1.827, 10.467], [-7.86, -4.502, 10.465], [-4.725, -4.576, 10.462], [-9.442, -1.803, 10.463], [-3.17, 3.667, 10.51], [-4.682, 0.868, 10.521], [-1.564, 0.968, 10.578], [-3.163, -1.874, 10.576], [-4.925, -5.091, 12.516], [-7.499, -4.03, 12.516], [-6.051, -1.531, 12.568], [-9.54, -2.134, 12.563], [-3.464, -2.577, 12.606], [-1.118, 1.622, 12.602], [-3.215, 3.536, 12.634], [-4.575, 0.983, 12.643], [-5.51, -3.355, 14.447], [-6.936, -5.771, 14.443], [-4.081, -0.906, 14.502], [-0.508, -0.041, 14.495], [-9.218, -4.281, 14.457], [-2.752, 1.475, 14.564], [-6.38, 0.604, 14.508], [-4.985, 3.03, 14.594], [-7.794, -1.838, 14.507], [-9.654, -2.314, 16.485], [-7.351, -3.793, 16.498], [-8.257, 0.106, 16.502], [-3.141, 3.444, 16.571], [-8.731, -6.21, 16.533], [-4.578, 1.052, 16.578], [-2.288, -0.471, 16.595], [-5.942, -1.376, 16.489], [-3.718, -2.913, 16.541], [-6.912, -5.773, 18.516], [-7.792, -1.84, 18.5], [-5.533, -3.357, 18.524], [-0.445, -0.019, 18.549], [-9.177, -4.25, 18.534], [-5.007, 2.998, 18.556], [-2.72, 1.5, 18.56], [-6.414, 0.57, 18.519], [-4.14, -0.938, 18.549], [-9.583, -2.284, 20.52], [-7.334, -3.795, 20.549], [-8.231, 0.113, 20.55], [-3.167, 3.475, 20.531], [-8.731, -6.204, 20.511], [-4.592, 1.023, 20.537], [-2.299, -0.484, 20.531], [-5.996, -1.397, 20.548], [-3.712, -2.931, 20.544]]}, "structure_relaxed_in_r2scan": {"lattice_angstrom": [[-3.145, 5.448, 0.0], [-7.864, -8.172, 0.0], [3.782, 3.792, 35.475]], "species": ["Ir", "Ir", "Ir", "Ir", "Ir", "Ir", "Ir", "Ir", "Ir", "Nb", "Nb", "Nb", "Nb", "Nb", "Nb", "Nb", "Nb", "Nb", "N", "N", "N", "N", "N", "N", "N", "N", "Ga", "Ga", "Ga", "Ga", "Ga", "Ga", "N", "N", "N", "N", "Ga", "N", "Ga", "N", "N", "N", "Al", "Al", "Al", "Al", "Al", "Al", "Al", "Al", "N", "N", "N", "N", "N", "N", "N", "N", "Ga", "Ga", "Ga", "Ga", "Ga", "Ga", "Ga", "Ga", "N", "N", "N", "N", "N", "N", "N", "N", "Al", "Al", "Al", "Al", "Al", "Al", "Al", "Al", "N", "N", "N", "N", "N", "N", "N", "N", "Ga", "Ga", "Ga", "Ga", "Ga", "Ga", "Ga", "Ga", "N", "N", "N", "N", "N", "N", "N", "N", "Al", "Al", "Al", "Al", "Al", "Al", "Al", "Al", "N", "N", "N", "N", "N", "N", "N", "N", "Ga", "Ga", "Ga", "Ga", "Ga", "Ga", "Ga", "Ga", "N", "N", "N", "N", "N", "N", "N", "N", "Al", "Al", "Al", "Al", "Al", "Al", "Al", "Al", "N", "N", "N", "N", "N", "N", "N", "N", "Nb", "Nb", "Nb", "Nb", "Nb", "Nb", "Nb", "Nb", "Ir", "Ir", "Ir", "Ir", "Ir", "Ir", "Ir", "Ir", "Ir", "Nb", "Nb", "Nb", "Nb", "Nb", "Nb", "Nb", "Nb", "Nb", "Ir", "Ir", "Ir", "Ir", "Ir", "Ir", "Ir", "Ir", "Ir", "Nb", "Nb", "Nb", "Nb", "Nb", "Nb", "Nb", "Nb", "Nb"], "cartesian_positions_angstrom": [[-10.177, -3.219, -12.993], [-3.74, 2.508, -12.97], [-6.539, -2.318, -13.02], [-7.918, -4.748, -12.952], [-4.207, -3.778, -12.979], [-8.773, -0.782, -12.915], [-2.819, -1.365, -12.953], [-5.149, 0.096, -12.937], [-1.411, 1.028, -12.907], [-8.219, -2.743, -10.903], [-6.03, -4.146, -11.002], [-1.753, 2.896, -10.888], [-1.085, -0.986, -10.863], [-7.329, -6.662, -10.856], [-6.982, -0.348, -10.911], [-3.33, 0.474, -10.875], [-5.759, 1.981, -10.845], [-4.754, -1.797, -10.926], [-3.757, 2.485, -10.84], [-10.155, -3.276, -10.856], [-1.466, 0.961, -9.913], [-7.798, -4.743, -9.877], [-2.914, -1.543, -9.891], [-5.052, 0.284, -9.817], [-6.504, -2.166, -9.838], [-4.393, -4.133, -9.771], [-1.546, 0.917, -7.94], [-7.846, -4.556, -7.93], [-3.12, -1.791, -7.937], [-4.763, 0.814, -7.912], [-6.332, -1.858, -7.908], [-4.688, -4.489, -7.882], [-4.716, 2.674, -7.325], [-6.258, -5.429, -7.277], [0.021, 0.014, -7.288], [-9.441, -5.445, -7.285], [-9.421, -1.779, -8.114], [-3.128, 0.015, -7.276], [-3.143, 3.651, -8.0], [-7.906, -2.742, -7.271], [-4.703, -2.667, -7.25], [-6.327, -0.044, -7.226], [-7.885, -2.728, -5.387], [-6.302, -0.012, -5.352], [-4.712, 2.714, -5.404], [-6.288, -5.451, -5.389], [-4.717, -2.709, -5.365], [-3.135, 0.004, -5.38], [-9.44, -5.446, -5.389], [0.012, 0.004, -5.399], [-9.44, -1.812, -4.796], [-4.72, -4.531, -4.796], [-3.132, -1.815, -4.807], [-7.867, -4.545, -4.806], [-6.302, -1.826, -4.792], [-4.717, 0.902, -4.806], [-3.15, 3.631, -4.814], [-1.567, 0.91, -4.807], [-9.436, -1.816, -2.846], [-4.718, -4.54, -2.846], [-3.145, -1.816, -2.846], [-7.864, -4.54, -2.846], [-6.291, -1.816, -2.846], [-4.718, 0.908, -2.846], [-3.145, 3.632, -2.846], [-1.573, 0.908, -2.846], [-7.864, -2.724, -2.178], [-6.291, 0.0, -2.178], [-4.718, 2.724, -2.178], [-6.291, -5.448, -2.178], [-4.718, -2.724, -2.178], [-3.145, 0.0, -2.178], [-9.436, -5.448, -2.178], [0.0, 0.0, -2.178], [-7.864, -2.724, -0.286], [-6.291, 0.0, -0.286], [-4.718, 2.724, -0.286], [-6.291, -5.448, -0.286], [-4.718, -2.724, -0.286], [-3.145, 0.0, -0.286], [-9.436, -5.448, -0.286], [0.0, 0.0, -0.286], [-9.436, -1.816, 0.286], [-4.718, -4.54, 0.286], [-3.145, -1.816, 0.286], [-7.864, -4.54, 0.286], [-6.291, -1.816, 0.286], [-4.718, 0.908, 0.286], [-3.145, 3.632, 0.286], [-1.573, 0.908, 0.286], [-9.436, -1.816, 2.252], [-4.718, -4.54, 2.252], [-3.145, -1.816, 2.252], [-7.864, -4.54, 2.252], [-6.291, -1.816, 2.252], [-4.718, 0.908, 2.252], [-3.145, 3.632, 2.252], [-1.573, 0.908, 2.252], [-7.864, -2.724, 2.919], [-6.291, 0.0, 2.919], [-4.718, 2.724, 2.919], [-6.291, -5.448, 2.919], [-4.718, -2.724, 2.919], [-3.145, 0.0, 2.919], [-9.436, -5.448, 2.919], [0.0, 0.0, 2.919], [-7.866, -2.722, 4.805], [-6.288, 0.002, 4.809], [-4.719, 2.722, 4.812], [-6.293, -5.447, 4.806], [-4.717, -2.724, 4.808], [-3.146, -0.0, 4.81], [-9.442, -5.446, 4.808], [-0.006, 0.001, 4.808], [-9.443, -1.817, 5.384], [-4.719, -4.542, 5.386], [-3.145, -1.816, 5.397], [-7.87, -4.539, 5.382], [-6.292, -1.816, 5.384], [-4.714, 0.906, 5.404], [-3.151, 3.634, 5.396], [-1.578, 0.911, 5.397], [-9.452, -1.816, 7.335], [-7.876, -4.533, 7.332], [-4.715, -4.544, 7.34], [-6.286, -1.81, 7.336], [-1.584, 0.915, 7.355], [-3.139, -1.818, 7.356], [-3.161, 3.637, 7.355], [-4.702, 0.902, 7.37], [-6.305, -5.446, 7.986], [-7.868, -2.714, 7.99], [-4.718, -2.728, 8.001], [-6.287, 0.001, 8.011], [-1.582, 2.737, 8.022], [-0.015, 0.007, 8.022], [-4.721, 2.72, 8.039], [-3.13, -0.012, 8.06], [-6.334, -5.453, 9.862], [-7.868, -2.683, 9.866], [-4.732, -2.747, 9.882], [-9.464, -5.394, 9.907], [-6.27, 0.007, 9.903], [-0.045, 0.015, 9.912], [-4.723, 2.711, 9.939], [-3.104, -0.029, 9.97], [-6.279, -1.818, 10.455], [-7.864, -4.501, 10.476], [-4.746, -4.576, 10.43], [-9.46, -1.816, 10.442], [-3.179, 3.661, 10.498], [-4.677, 0.886, 10.477], [-1.567, 0.965, 10.56], [-3.166, -1.865, 10.552], [-4.844, -5.066, 12.47], [-7.46, -4.005, 12.512], [-6.03, -1.496, 12.543], [-9.522, -2.136, 12.507], [-3.408, -2.526, 12.592], [-1.148, 1.574, 12.589], [-3.246, 3.526, 12.617], [-4.674, 0.951, 12.571], [-5.5, -3.361, 14.395], [-6.92, -5.781, 14.358], [-4.087, -0.908, 14.492], [-0.489, -0.046, 14.447], [-9.214, -4.276, 14.381], [-2.776, 1.458, 14.481], [-6.379, 0.598, 14.558], [-4.978, 3.038, 14.586], [-7.783, -1.831, 14.453], [-9.662, -2.344, 16.481], [-7.338, -3.77, 16.453], [-8.271, 0.058, 16.494], [-3.126, 3.433, 16.554], [-8.703, -6.191, 16.466], [-4.566, 1.066, 16.596], [-2.27, -0.449, 16.55], [-5.928, -1.363, 16.49], [-3.726, -2.927, 16.533], [-6.924, -5.772, 18.49], [-7.789, -1.844, 18.482], [-5.531, -3.358, 18.502], [-0.456, -0.021, 18.533], [-9.174, -4.263, 18.518], [-5.004, 3.004, 18.537], [-2.701, 1.496, 18.547], [-6.41, 0.572, 18.52], [-4.124, -0.939, 18.534], [-9.589, -2.276, 20.462], [-7.343, -3.792, 20.555], [-8.225, 0.114, 20.515], [-3.166, 3.48, 20.514], [-8.725, -6.199, 20.527], [-4.589, 1.017, 20.49], [-2.295, -0.496, 20.532], [-5.989, -1.412, 20.543], [-3.703, -2.939, 20.55]]}}], "notes_on_the_results": {"notes": ["in cells 1, 2, 3 and 4 the two interfaces together hold much more N than the semiconductor's formula gives, as the search could add and remove atoms; a real contact with less N to draw on could have another barrier", "the search could add or remove atoms at the chemical potentials given, as if from a reservoir, and the interface energy includes what that gained; had the two crystals been their only source, with pure elements left over or the alloy's proportions shifted, the same cells would give 1.56 J/m², or less if those elements reacted in turn"]}, "run_times": ["structure search with the learned potential PET-MAD, 5 runs (74 to 198 atoms): 242 to 1,087 s each on 16 vCPUs (AMD EPYC, Intel Xeon).", "r²SCAN relaxation in our DFT code, 4 runs (134 to 198 atoms): 265 to 807 s each on 16 vCPUs (AMD EPYC, Intel Xeon).", "r²SCAN single point in our DFT code (174 atoms): 610 s on 16 vCPUs (AMD EPYC).", "r²SCAN single point in our DFT code, 3 runs (134 to 198 atoms): 142 to 249 s each on 16 vCPUs (AMD EPYC, Intel Xeon)."]}